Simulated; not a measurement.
{"formula": "Cu2HgSiTe3Se", "space_group": "Cm", "property": "surface energy and band edges", "of": {"face": "(1 1 0)", "terminations": ["half a plane of Hg, with Te at 0.75 Å, Cu at 1.42 Å and Se at 2.16 Å beneath it as cut", "half a plane of Hg, with Te at 0.73 Å, Cu at 1.41 Å and Te at 2.16 Å beneath it as cut"]}, "method": {"name": "r²SCAN+rVV10 on a slab, with HSE06 for the band edges that are marked so", "program": "dft", "known_error": "In our tests on ten faces, ionisation energies were on average 0.4 eV off in HSE06 and 0.8 in r²SCAN, and up to 1.1 and 1.7 too low (MgO), and seven faces' affinities 0.3 and 0.4 eV off on average, and up to 0.9 and 1.2; the surface energy is untested."}, "notes": ["The cut leaves half of one plane on each side, and a face that ends in a whole plane can have very different values.", "The cut breaks 5.1 Cu–Te (2.55 to 2.57 Å), 3.8 Hg–Te (2.80 to 2.83 Å) and 1.3 Hg–Se (2.77 Å) bonds per nm², for the two new faces together.", "The slab's two sides differ, so its energy and stress are their means, and any pair of numbers is in the order of the terminations.", "The slab is bare and stoichiometric. A learned potential (PET-OMat) chose its cut and starting positions, from which r²SCAN+rVV10 relaxed it, with its middle held. A reconstruction may have been missed.", "The remaining notes are on the crystal's structure and ground state.", "r²SCAN+rVV10 puts Cu's and Ag's filled d levels too high, so such a compound's gap is typically 0.6 to 1.1 eV too narrow, and can close.", "With spin–orbit coupling a gap in r²SCAN+rVV10 is usually too narrow, so it needn't be nearer the real one than the gap without."], "caution": "Some of these results are doubtful; see the notes after them.", "values": {"mean_surface_energy_J_per_m2": 0.49, "ionisation_energy_eV": [4.45, 4.65], "electron_affinity_eV": [4.31, 4.51], "ionisation_energy_hse06_eV": [4.8, 5.03], "electron_affinity_hse06_eV": [4.09, 4.32], "mean_tensile_surface_stress_averaged_over_directions_N_per_m": 0.1, "outer_atoms_move_out_from_slab_middle_A": [{"Hg": -1.16}, {"Hg": -1.17}]}, "structure": {"cell": {"a": 8.51, "b": 8.543, "c": 7.121, "beta": 126.05}, "sites": [["Cu", "4b", 0, 0.2365, 0], ["Hg", "2a", 0.5011, 0, 0.4891], ["Si", "2a", 0.0069, 0, 0.4757], ["Te", "2a", 0.6368, 0, 0.2091], ["Te", "4b", 0.1328, 0.2275, 0.7585], ["Se", "2a", 0.0989, 0, 0.2275]], "relaxed_in": "r²SCAN+rVV10", "starting_structure": "a calculated one from the Open Quantum Materials Database", "slab": {"atoms": 64, "thickness_A": 21.4, "surface_cell": {"a": 7.12, "b": 11.17, "gamma": 100.9}}}, "ground_state": {"method": "r²SCAN+rVV10", "program": "dft", "energy_above_hull_meV_per_atom": 23, "magnetic_order": "none"}, "notes_on_the_results": {"notes": ["Relaxing moves Hg atoms by up to 1.3 Å, so the values are of a face that has rearranged, and may no longer end as it was cut.", "The values leave out spin–orbit coupling, which takes the crystal's gap from 0.14 to 0.00 eV, and can move both band edges. If it inverts the bands, the real face may have states that cross the gap.", "Another cut of this face, which the learned potential puts about as low or lower, wasn't calculated to the end or failed a check."]}, "run_times": {"this_property": ["The learned potential PET-OMat, first guess at the structure, which DFT may not use (8 atoms): 10 s on 4 vCPUs (AMD EPYC).", "The learned potential PET-OMat, screening and relaxations of candidate slabs, 4 runs (at most 128 atoms): from 47 s (1 face) to 5.2 min (13 faces) on 16 vCPUs, summing to 8.7 min.", "r²SCAN+rVV10 single point, 21 runs: from 26 s (32 atoms, 20 k-points, cell with vacuum) to 3.0 min (64 atoms, 12 k-points, cell with vacuum) on 16 vCPUs, summing to 25 min.", "r²SCAN+rVV10 single point, 4 runs: from 29 s (24 atoms, 9 k-points, cell with vacuum) to 4.6 min (8 atoms, 936 k-points) on 4 vCPUs, summing to 6.9 min.", "r²SCAN+rVV10 single point, 4 runs: from 23 s (8 atoms, 128 k-points) to 1.7 min (24 atoms, 16 k-points, cell with vacuum) on 4 vCPUs, summing to 3.5 min.", "r²SCAN+rVV10 single point, 2 runs: 4 s (16 atoms, 84 k-points) and 5 s (48 atoms, 12 k-points, cell with vacuum) on one H100 GPU.", "r²SCAN+rVV10 relaxation in a fixed cell, 4 runs (cell with vacuum): from 55 s (48 atoms, 8 k-points, 6 steps) to 1.9 min (64 atoms, 8 k-points, 7 steps) on 16 vCPUs (AMD EPYC), summing to 5.8 min.", "r²SCAN+rVV10 single point with band energies, 3 runs (cell with vacuum): from 2.1 min (40 atoms, 16 k-points, bands at 20 k-points) to 6.0 min (64 atoms, 12 k-points, bands at 17 k-points) on 16 vCPUs (Intel Xeon), summing to 13 min.", "r²SCAN+rVV10 single point with band energies, 2 runs (8 atoms, bands at 1 k-point): 28 s (100 k-points) and 29 s (75 k-points) on 4 vCPUs (Intel Xeon).", "HSE06 single point with band energies, 2 runs (8 atoms, 75 k-points): 35 s (bands at 5 k-points) and 41 s (bands at 2 k-points) on 16 vCPUs (AMD EPYC).", "HSE06 single point (8 atoms, 75 k-points): 67 s on 16 vCPUs (AMD EPYC).", "HSE06 single point, 3 runs (cell with vacuum): from 2.1 min (24 atoms, 9 k-points) to 12 min (48 atoms, 6 k-points) on 16 vCPUs (Intel Xeon), summing to 24 min.", "r²SCAN+rVV10 relaxation in a fixed cell, 2 runs (cell with vacuum): 6 s (24 atoms, 16 k-points, 9 steps) and 7 s (48 atoms, 8 k-points, 7 steps) on one H100 GPU.", "Together these used 22 vCPU-hours and 22 s of an H100.", "These runs were for 7 cuts of its faces together."]}}